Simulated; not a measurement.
{"formula": "Au3In0.75Sc0.25", "space_group": "Pmmn", "property": "random alloy", "of": {"alloy": "Au3In1-xScx", "x": 0.25}, "method": {"name": "r²SCAN on a special quasirandom cell of 64 atoms, at 0 K and without the entropy of mixing", "program": "The DFT code, and icet 4.0 for the arrangement", "known_error": "We have no test on such alloys, and in our tests on six alloys of two metals, the mixing energy missed the measured or fitted one by 17 meV per atom on average, and by 48 in Cu–Au."}, "notes": ["Neither end member was found to have moments, and the cell was calculated without spin.", "The cell holds only 4 Sc atoms, so it is a rough stand-in for a random alloy.", "The distances are means over each shared site's 12 nearest atoms.", "Our list of phases has no other structure of this formula, so none was compared."], "values": {"mixing_energy_meV_per_atom": 6.4, "interaction_parameter_eV_per_shared_site": 0.138, "formation_energy_eV_per_atom": -0.27, "density_g_per_cm3": 15.64, "volume_Å3_per_atom": 18.27, "volume_above_vegards_law_percent": -0.1, "mean_nearest_neighbour_distances_Å": {"Au–In": 2.96, "Au–Sc": 2.93}}, "structure": {"origin_choice": 2, "cell": {"a": 4.84, "b": 5.908, "c": 5.111}, "sites": [["Au", "2a", 0.25, 0.25, 0.1577], ["Au", "4e", 0.25, 0.0014, 0.6626], [{"In": 0.75, "Sc": 0.25}, "2b", 0.25, 0.75, 0.1646]], "relaxed_in": "r²SCAN", "starting_structure": "one between the relaxed Au3In and ScAu3, both begun in the structure of Au3In, which is a measured one from the Crystallography Open Database"}, "ground_state": {"method": "r²SCAN", "program": "dft", "energy_above_hull_meV_per_atom": 18}, "notes_on_the_results": {"notes": ["Among measured and predicted phases the hull is of Au10In3 (P6_3/m), ScAu4 (I4/m) and AuIn (Cmcm), and lies 12 meV per atom below the end members in this structure, from which the mixing energy is taken.", "The mixing energy takes the end members on the cell's own k-points, and would be 5.8 meV per atom with them on their usual meshes. In our tests on small cells of metals, the k-points left errors of up to 4 meV per atom in the mixing energy.", "The structure is the supercell's average, in Au3In's symmetry, and the atoms lie up to 0.08 Å from its sites. A learned potential took the relaxation's first steps, and DFT finished it.", "The formation energy is relative to fcc Au, tetragonal In and hcp Sc (ferromagnetic in r²SCAN, unlike the real metal; the moments lower it by about 40 meV per atom)."]}, "run_times": {"this_property": ["r²SCAN single point, 17 runs (8 atoms): from 7 s (216 k-points, light settings) to 1.9 min (960 k-points) on 4 vCPUs, summing to 11 min.", "r²SCAN single point, 4 runs (16 atoms, spin-polarised, light settings): from 11 s (108 k-points) to 39 s (5×5×5 k-mesh) on 16 vCPUs, summing to 82 s.", "r²SCAN single point (64 atoms, 120 k-points): 18 min on 32 vCPUs (AMD EPYC).", "r²SCAN relaxation, 3 runs: from 83 s (8 atoms, 256 k-points, 6 steps) to 52 min (64 atoms, 48 k-points, 6 steps) on 16 vCPUs (Intel Xeon), summing to 55 min.", "r²SCAN relaxation, 2 runs (8 atoms, 96 k-points): 10 s (2 steps) and 25 s (6 steps) on 4 vCPUs (AMD EPYC).", "r²SCAN single point with band energies, 2 runs (8 atoms, 300 k-points, bands at 270 k-points): 9 s each on 16 vCPUs (AMD EPYC).", "r²SCAN single point with density of states (8 atoms, 128 k-points, 1,024-point k-mesh for the density of states): 21 s on 4 vCPUs (AMD EPYC).", "r²SCAN+SOC single point with density of states (8 atoms, 128 k-points, 1,024-point k-mesh for the density of states): 63 s on 16 vCPUs (AMD EPYC).", "The learned potential PET-MAD, first guess at the structure, which DFT may not use (8 atoms): 13 s on 4 vCPUs (Intel Xeon).", "The learned potential PET-MAD, relaxations of the shaken end members, with the choice of their supercell (64 atoms): 27 s on 4 vCPUs (Intel Xeon).", "icet and the learned potential PET-MAD, search for a special quasirandom structure, and its relaxation to start DFT from (64 atoms): 29 s on 4 vCPUs (Intel Xeon).", "Together these used 26 vCPU-hours.", "Of these, the runs added for a random alloy's supercell used 25 vCPU-hours.", "Its runs, timed or not, include those on its pure end members."]}}